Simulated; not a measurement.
{"formula": "Ba5Nb4O15", "space_group": "P-3m1", "property": "the gap in a hybrid made for molecules, with unscreened exchange at long range", "method": {"name": "a long-range corrected hybrid, starting from the crystal as relaxed in r²SCAN", "program": "dft", "settings": {"hybrid": "LC-wPBE"}, "run_in": "LC-ωPBE", "as_run": ["The DFT code calculated the crystal as relaxed in r²SCAN, with no atom moved, in LC-ωPBE, which has no exact exchange at short range and 100% at long range, on PBE."], "in_general": "CAM-B3LYP (Yanai et al., 2004) and LC-ωPBE (Vydrov and Scuseria, 2006) lack a crystal's screening. Spin–orbit coupling and zero-point motion are left out. Allowing for those, in our tests CAM-B3LYP's gaps were 1 to 3 eV too wide in semiconductors and main-group oxides, and LC-ωPBE's 4 to 5, reaching 5 and 7 with partly filled d shells. CAM-B3LYP was within about 1 eV in alkali halides and alkaline-earth fluorides. The DFT code gives the levels and the moments. Our own scripts find the band edges, taking levels between the k-mesh's points from a like hybrid of shorter range."}, "notes": ["The DFT code calculated the crystal as relaxed in r²SCAN, with no atom moved, in LC-ωPBE, which has no exact exchange at short range and 100% at long range, on PBE."], "structure": {"cell": {"a": 5.811, "c": 11.821}, "sites": [["Ba", "1a", 0, 0, 0], ["Ba", "2d", "1/3", "2/3", 0.2083], ["Ba", "2d", "1/3", "2/3", 0.5708], ["Nb", "2c", 0, 0, 0.317], ["Nb", "2d", "1/3", "2/3", 0.8948], ["O", "3e", 0.5, 0, 0], ["O", "6i", 0.1634, 0.8366, 0.3871], ["O", "6i", 0.1696, 0.8304, 0.8082]], "relaxed_in": "r²SCAN", "starting_structure": "a measured one from the Crystallography Open Database"}, "values": {"band_gap_by_LC-ωPBE_in_eV": 9.5}, "notes_on_the_results": {"notes": ["Band gap (LC-ωPBE): 9.50 eV, indirect, from A to Γ. At their nearest, the two edges' k-points lie 0.27 Å⁻¹ apart. The least direct gap is 9.53 eV, at A. r²SCAN's own gap is 3.21 eV, and its least direct gap is 3.23 eV."]}, "run_times": {"this_calculation": ["LC-ωPBE single point (24 atoms, 36 k-points): 36 s on 16 vCPUs (AMD EPYC).", "The DFT code, double-range-separated hybrid single point with band energies (24 atoms, 36 k-points, bands at 3 k-points): 2.9 min on 16 vCPUs (Intel Xeon).", "Together these used 56 vCPU-minutes."]}}